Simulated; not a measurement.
{"formula": "HfTiC", "space_group": "C2/m", "property": "electric field gradients and quadrupole couplings", "method": {"name": "r²SCAN", "program": "dft", "known_error": "In our tests on 74 crystals, 83 quadrupole couplings of various elements lay typically 10% from the measured ones, and within 25% four times in five, though small ones can be far off."}, "notes": ["The gradients are for atoms at rest. Vzz is the tensor's principal value of largest size. A coupling is the size of eQVzz/h, for the isotope's tabulated quadrupole moment Q (Stone, IAEA, INDC(NDS)-0833, 2021). A site's number counts its element's sites in the structure's order.", "Spin–orbit coupling is left out, which can move the gradients at and beside Hf. In our tests it moved some heavy elements' by next to nothing, and Bi's in Bi₂Se₃ by over half."], "caution": "Some of these results are doubtful; see the notes after them.", "structure": {"cell": {"a": 10.294, "b": 3.173, "c": 5.544, "beta": 97.59}, "sites": [["Hf", "4i", 0.1225, 0, 0.3622], ["Ti", "4i", 0.3903, 0, 0.1382], ["C", "2a", 0, 0, 0], ["C", "2d", 0, 0.5, 0.5]], "relaxed_in": "r²SCAN", "starting_structure": "a calculated one from the Alexandria database"}, "values": {"sites": {"Hf": {"Vzz_1e21_V_per_m2": 4.46, "asymmetry": 1.0, "isotope": "177Hf", "quadrupole_coupling_size_MHz": 363, "highest_NQR_line_MHz": 69.5}, "Ti": {"Vzz_1e21_V_per_m2": 1.96, "asymmetry": 0.66, "Vzz_axis": "at 62° to its shortest bond (to C)", "isotope": "49Ti", "quadrupole_coupling_size_MHz": 11.7, "highest_NQR_line_MHz": 2.4}, "C1": {"Vzz_1e21_V_per_m2": 0.39, "asymmetry": 0.93}, "C2": {"Vzz_1e21_V_per_m2": 0.96, "asymmetry": 0.45}}}, "ground_state": {"method": "r²SCAN", "program": "dft", "energy_above_hull_meV_per_atom": 72, "magnetic_order": "none"}, "notes_on_the_results": {"notes": ["At Hf, C1 and C2, a coarser mesh of k-points may change the gradient by up to a quarter, or by 0.04 × 10²¹ V/m² where it is small.", "Where the asymmetry is near 1, Vzz's sign and axis say little."]}, "run_times": {"this_property": ["r²SCAN single point with electric field gradients, 2 runs (6 atoms): 17 s (2,304 k-points) and 32 s (4,752 k-points) on 16 vCPUs (AMD EPYC)."]}}